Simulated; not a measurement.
{"formula": "SrCa7Mn8O23", "space_group": "Pm", "property": "relaxed structure and formation energy", "method": {"name": "r²SCAN+U (U = 1.7 eV on Mn)", "program": "dft", "known_error": "On oxides and halides with a U in our tests, it missed measured formation enthalpies by 0.03 eV per atom and volumes by 1% on average. Its competing phases and elements may have used any of our builds. Put on one zero, their energies agreed within 0.13 meV per atom in nine of ten, but about one magnetic run in fifty ended in another state."}, "notes": ["The hull is built from a list of measured and predicted phases of these elements, in the same method. Most of those were relaxed by a learned potential and then loosely by DFT, which in a few left the potential's cell as it was.", "The energies of the metals with a U, and of O₂, F₂ and Cl₂, each have a shift that is fitted to measured formation enthalpies.", "The states at the Fermi level are averaged over about 0.1 eV.", "A label such as Ca1 counts that element's sites, in the structure's order.", "The formation energy is relative to fcc Sr (ferromagnetic in r²SCAN, unlike the real metal; the moments lower that metal by about 8 meV per Sr atom), fcc Ca, Mn's fitted energy and O₂'s fitted energy.", "r²SCAN+U can choose the wrong magnetic order, or give one to a crystal that really has none."], "caution": "Some of these results are doubtful; see the notes after them.", "values": {"formation_energy_eV_per_atom": -2.538, "energy_above_hull_meV_per_atom": 42, "band_gap_eV": 0.0, "states_at_fermi_level_per_eV_per_atom": 0.08, "unenhanced_sommerfeld_coefficient_mJ_per_K2_per_mol_of_atoms": 0.19, "density_g_per_cm3": 4.59, "volume_Å3_per_atom": 10.9, "magnetic_order": "ferromagnetic", "kind_of_order_is_decided_in_this_method": false, "net_moment_μB_per_formula_unit": 26.0, "dimensions_of_bonding": 3, "is_polar": true, "nearest_neighbours_Å": {"Mn–O": 1.84, "Ca–O": 2.31, "Sr–O": 2.43}, "neighbours": {"Sr": "11 O at 2.43 to 2.98 Å", "Ca1": "8 O at 2.32 to 2.62 Å [1 more O at 2.95 Å]", "Ca2": "8 O at 2.31 to 2.72 Å [3 more O at 3.02 to 3.07 Å]", "Ca3": "9 O (8 at 2.31 to 2.59 and 1 at 2.96 Å) [2 more O at 3.12 Å]", "Ca4": "10 O (6 at 2.33 to 2.46 and 4 at 2.80 to 2.98 Å) [2 more O at 3.28 Å]", "Ca5": "10 O at 2.35 to 3.00 Å [2 more O at 3.25 Å]", "Ca6 and Ca7": "9 O at 2.32 to 2.97 Å [more O from 3.02 Å]", "Mn1, Mn2 and Mn4": "6 O at 1.90 to 1.96 Å [MnO₆ octahedron, angles 86 to 95°]", "Mn3": "5 O at 1.84 to 1.92 Å [MnO₅ square pyramid]", "O1": "2 Mn at 1.93 Å (155° apart), 3 Ca (1 at 2.32, 1 at 2.96 and 1 at 3.02 Å) and 1 Sr at 2.53 Å", "O2": "2 Mn at 1.93 Å (162° apart), 3 Ca (1 at 2.31, 1 at 2.39 and 1 at 2.72 Å) and 1 Sr at 2.96 Å", "O3 and O14": "2 Mn at 1.91 to 1.94 Å (159° apart), 2 Ca at 2.34 to 2.60 Å and 1 Sr at 2.66 to 2.83 Å", "O4, O5 and O7": "2 Mn at 1.90 to 1.94 Å (155 to 161° apart) and 4 Ca (2 at 2.32 to 2.45 and 2 at 2.82 to 3.03 Å)", "O6": "2 Mn at 1.84 Å (153° apart) and 3 Ca (1 at 2.33, 1 at 2.51 and 1 at 3.00 Å)", "O8, O10, O11 and O13": "2 Mn at 1.88 to 1.94 Å (150 to 158° apart) and 3 Ca at 2.33 to 2.80 Å", "O9": "2 Mn at 1.91 Å (159° apart), 2 Ca at 2.31 and 2.61 Å and 1 Sr at 2.66 Å", "O12": "2 Mn at 1.90 and 1.96 Å (165° apart), 3 Ca (1 at 2.46, 1 at 2.59 and 1 at 2.69 Å) and 1 Sr at 2.98 Å", "O15": "2 Mn at 1.90 and 1.91 Å (162° apart), 1 Sr at 2.43 Å and 2 Ca at 2.50 and 2.60 Å"}, "shortest_distances_of_other_pairs_Å": {"Ca–Mn": 3.04, "Sr–Mn": 3.19, "Ca–Ca": 3.56, "Mn–Mn": 3.57, "Sr–Ca": 3.58}, "lowest_mixture_of_other_formulas": [{"formula": "Ca2MnO4", "space_group": "I4_1/acd", "share_of_atoms": 0.359, "formation_energy_eV_per_atom": -2.784, "structure_is_from": "the Materials Project"}, {"formula": "Ca2Mn3O8", "space_group": "C2/m", "share_of_atoms": 0.333, "formation_energy_eV_per_atom": -2.432, "structure_is_from": "the Materials Project"}, {"formula": "CaMn2O4", "space_group": "Pbcm", "share_of_atoms": 0.179, "formation_energy_eV_per_atom": -2.469}, {"formula": "SrMnO3", "space_group": "C222_1", "share_of_atoms": 0.128, "formation_energy_eV_per_atom": -2.551, "structure_is_from": "the Materials Project"}], "energy_above_that_mixture_meV_per_atom": 42}, "structure": {"cell": {"a": 7.489, "b": 7.55, "c": 7.521, "beta": 90.43}, "sites": [["Sr", "1a", 0, 0, 0], ["Ca", "1a", 0.0136, 0, 0.476], ["Ca", "1a", 0.4895, 0, 0.0035], ["Ca", "1a", 0.5072, 0, 0.488], ["Ca", "1b", 0.4564, 0.5, 0.5135], ["Ca", "1b", 0.4795, 0.5, 0.0349], ["Ca", "1b", 0.9777, 0.5, 0.0261], ["Ca", "1b", 0.9813, 0.5, 0.5219], ["Mn", "2c", 0.2418, 0.2494, 0.758], ["Mn", "2c", 0.2423, 0.2517, 0.2587], ["Mn", "2c", 0.7352, 0.2637, 0.7528], ["Mn", "2c", 0.7407, 0.249, 0.262], ["O", "1a", 0.1951, 0, 0.7274], ["O", "1a", 0.2697, 0, 0.2892], ["O", "1a", 0.7045, 0, 0.2315], ["O", "1b", 0.2185, 0.5, 0.2212], ["O", "1b", 0.2898, 0.5, 0.7849], ["O", "1b", 0.7023, 0.5, 0.7056], ["O", "1b", 0.778, 0.5, 0.2819], ["O", "2c", 0.2081, 0.2861, 0.5091], ["O", "2c", 0.2763, 0.2203, 0.0088], ["O", "2c", 0.4926, 0.284, 0.2958], ["O", "2c", 0.4939, 0.1976, 0.7272], ["O", "2c", 0.7066, 0.2664, 0.0042], ["O", "2c", 0.7764, 0.2024, 0.5139], ["O", "2c", 0.9884, 0.2853, 0.7928], ["O", "2c", 0.9918, 0.2232, 0.2317]], "relaxed_in": "r²SCAN+U (U = 1.7 eV on Mn)", "before_relaxation": {"source": "a calculated one from the Materials Project", "space_group": "Amm2", "cell": {"a": 7.717, "b": 10.808, "c": 10.806}, "sites": [["Sr", "2a", 0, 0, 0], ["Ca", "2a", 0, 0, 0.4859], ["Ca", "2b", 0.5, 0, 0.0088], ["Ca", "2b", 0.5, 0, 0.4788], ["Ca", "4d", 0, 0.2418, 0.2451], ["Ca", "4e", 0.5, 0.2365, 0.2452], ["Mn", "4c", 0.2496, 0, 0.2444], ["Mn", "4c", 0.2599, 0, 0.7423], ["Mn", "8f", 0.247, 0.2487, 0.4941], ["O", "2a", 0, 0, 0.2466], ["O", "2b", 0.5, 0, 0.2448], ["O", "2b", 0.5, 0, 0.7385], ["O", "4d", 0, 0.2494, 0.49], ["O", "4e", 0.5, 0.2466, 0.4948], ["O", "8f", 0.2144, 0.1224, 0.6204], ["O", "8f", 0.2263, 0.1255, 0.8641], ["O", "8f", 0.2576, 0.124, 0.3693], ["O", "8f", 0.2605, 0.1266, 0.1202]]}}, "notes_on_the_results": {"notes": ["DFT reaches this structure both by itself and after a learned potential has taken the relaxation's first steps. No distortion of lower symmetry was looked for, except any that an order of spins or orbitals brings, so the crystal may be unstable against one.", "The crystal's relaxation began in space group Amm2 with 39 atoms in the primitive cell, and didn't keep that symmetry.", "Through its 11 O, Sr shares faces with 5 Ca and 6 Mn, edges with 2 Mn, and corners with 10 Ca. Through its 8 to 10 O, each Ca shares faces with 0 to 2 Sr, 0 to 2 Ca and 0 to 4 Mn, edges with 3 to 6 Ca and 4 to 8 Mn, and corners with 0 to 4 Sr, 4 to 7 Ca and 0 to 2 Mn. Through its 6 O, Mn1 shares faces with 1 Sr and 1 Ca, edges with 6 Ca, and corners with 6 Mn (Mn–O–Mn 150 to 159°). Through their 6 O, Mn2 and Mn4 each share faces with 1 Sr and 3 Ca, edges with 4 Ca, and corners with 6 Mn (Mn–O–Mn 150 to 165°). Through its 5 O, Mn3 shares a face with 1 Ca, edges with 1 Sr and 5 Ca, and corners with 1 Ca and 5 Mn (Mn–O–Mn 150 to 165°).", "No other structure of this formula was found to lie lower.", "The magnetic order is undecided, since the lowest states are too close to rank with confidence.", "Occupations of the d shells' natural orbitals, out of 1 for each spin, with U = 1.7 eV on Mn: Mn2, majority 1.00, 0.99 × 2, 0.54, 0.53 and minority 0.28 × 2, 0.14, 0.13 × 2; Mn3, majority 0.99 × 3, 0.77, 0.51 and minority 0.27, 0.20, 0.13, 0.12 × 2; Mn1, majority 0.99 × 3, 0.54, 0.53 and minority 0.28 × 2, 0.13, 0.12 × 2; Mn4, majority 1.00, 0.99 × 2, 0.56, 0.53 and minority 0.28, 0.27, 0.13 × 2, 0.12.", "The electrons with a U may settle in several states, and this is the lowest that a search found in this cell.", "Its Fermi level lies about 0.5 eV above a gap of about 0.4 eV, with 1 electron between them for every 39 atoms.", "The crystal comes out as a metal with its U, which suits insulators: a U favours moments, and an order of charges or orbitals that would open a gap can be missed."]}, "run_times": {"relaxation_and_ground_state": ["The learned potential PET-OMat, first guess at the structure, which DFT may not use (39 atoms): 14 s on 4 vCPUs (AMD EPYC).", "r²SCAN+U single point, 117 runs: from 13 s (39 atoms, 16 k-points, spin-polarised, light settings) to 3.0 min (39 atoms, 90 k-points, spin-polarised, light settings) on 16 vCPUs, summing to 1.9 h.", "r²SCAN+U search for the lowest filling of the orbitals, 4 runs (39 atoms, 8 k-points, spin-polarised, light settings): 49 s to 6.1 min each on 4 vCPUs (AMD EPYC), summing to 14 min.", "r²SCAN+U relaxation, 14 runs (spin-polarised): from 36 s (39 atoms, 32 k-points, 7 steps) to 6.2 min (39 atoms, 96 k-points, 6 steps) on 16 vCPUs, summing to 44 min.", "r²SCAN+U single point with band energies, 2 runs (39 atoms, 200 k-points, spin-polarised): 2.4 min (bands at 19 k-points) and 4.5 min (bands at 180 k-points) on 16 vCPUs (AMD EPYC).", "Together these used 45 vCPU-hours."]}}